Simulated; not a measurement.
{"formula": "NaHgCl3", "space_group": "Pnma", "property": "large polarons", "method": {"name": "r²SCAN+rVV10, by Fröhlich's model and Feynman's solution of it, from the band masses, the Born charges and the vibrations at Γ, with the response to a field in r²SCAN", "program": "dft", "known_error": "In our tests on six simple semiconductors and halides, the electrons' coupling lay within 20% of the value that follows from measurements in five (listed by Devreese, arXiv:cond-mat/0004497) and was half of it in CuCl (whose measured phonon we took from memory), and holes, edges of d or f bands and compounds of Pb, Bi or Po weren't tested."}, "notes": ["Spin–orbit coupling is left out. Where an edge is made of the levels of Hg, other than s levels, it can change that carrier's mass severalfold, and the other values change with the mass.", "Masses are in electron masses, at the polar phonons' energy from each band edge, and α is the Fröhlich coupling. The model leaves out short-range forces, which can trap a carrier whatever its α.", "Here k is in the reciprocal vectors of the cell that is given.", "The remaining notes are on the crystal's structure and ground state.", "The gap of a halide in r²SCAN+rVV10 is typically 25 to 35% too narrow, by our tests."], "caution": "Some of these results are doubtful; see the notes after them.", "structure": {"cell": {"a": 8.219, "b": 4.063, "c": 15.493}, "sites": [["Na", "4c", 0.1287, 0.25, 0.0985], ["Hg", "4c", 0.1542, 0.25, 0.406], ["Cl", "4c", 0.1111, 0.25, 0.9151], ["Cl", "4c", 0.1478, 0.25, 0.5628], ["Cl", "4c", 0.5418, 0.25, 0.2327]], "relaxed_in": "r²SCAN+rVV10", "starting_structure": "a calculated one from the Materials Project"}, "values": {"electron_frohlich_coupling": null, "electron_polaron_binding_meV": null, "electron_polaron_mass_m_e": null, "hole_frohlich_coupling": null, "hole_polaron_binding_meV": null, "hole_polaron_mass_m_e": null, "mean_longitudinal_polar_phonon_meV": null}, "ground_state": {"method": "r²SCAN+rVV10", "program": "dft", "energy_above_hull_meV_per_atom": 46, "magnetic_order": "none"}, "notes_on_the_results": {"notes": ["A vibration at Γ is too near zero to tell whether the crystal would distort. It lies at 14i cm⁻¹, and its kinetic energy is 83% Cl.", "ε∞ is 3.07. What follows is for the undistorted crystal, and leaves out any vibration that stays imaginary with the long wave's own field. By the others, 1/ε∞ − 1/ε₀, as a mean over directions, is 0.261. The longitudinal polar modes that screen most lie between 4 and 28 meV. One mean stands for them only roughly. Of all this, only ε∞ counts as a value.", "Electrons, at Γ: the conductivity mass is 0.55, and α uses ⟨√m⟩² = 0.56. Summed over the polar modes, α is 6.59, and with a mean phonon of 14 meV the length √(ħ/2mω) is 22.1 Å. The polaron is bound by 106 meV, and its mass is 5.8. The polaron's binding and mass are unsure, since so strongly coupled a carrier may well trap itself and hop, which a large polaron's model doesn't describe. None of these numbers for the electrons counts as a value, since the crystal may distort.", "Holes, at a point near k = (0.42, 0, 0): the conductivity mass is 2.8, and α uses ⟨√m⟩² = 2.7. Summed over the polar modes, α is 14.56, and with a mean phonon of 14 meV the length √(ħ/2mω) is 10.2 Å. The polaron is bound by 348 meV, and its mass is 9800. With the band's anisotropy, the coupling is taken to add to the polaron's mass as α = 21.00 would in a round band. By direction and band, the masses run from about 0.97 to 4.1 or more, so one mass stands for them only roughly. The polaron's binding and mass are unsure, since so strongly coupled a carrier may well trap itself and hop, which a large polaron's model doesn't describe. None of these numbers for the holes counts as a value, since the crystal may distort.", "The remaining notes are on the crystal's structure and ground state.", "The crystal's relaxation moved far from the starting structure."]}, "run_times": {"this_property": ["r²SCAN+rVV10 finite-difference Γ-point phonons with their ground state (20 atoms, 16 k-points): 89 s on 16 vCPUs (Intel Xeon).", "r²SCAN DFPT permittivity and Born charges with their ground state (20 atoms, 16 k-points, further k-points of its own for the field's response): 19 s on 16 vCPUs (AMD EPYC).", "r²SCAN+rVV10 single point with band energies, 2 runs (20 atoms, 16 k-points): 15 s (bands at 99 k-points) and 19 s (bands at 56 k-points) on 16 vCPUs.", "r²SCAN+rVV10 single point with band energies (20 atoms, 16 k-points, bands at 1 k-point): 19 s on 4 vCPUs (Intel Xeon).", "Together these used 39 vCPU-minutes."]}}